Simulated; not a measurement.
{"formula": "Sc5Ni2", "space_group": "C2/c", "property": "relaxed structure and formation energy", "method": {"name": "r²SCAN", "program": "dft", "known_error": "On alloys and other crystals with few anions or none in our tests, it missed measured formation enthalpies by 0.05 eV per atom and volumes by 1.5% on average. Its competing phases and elements may have used any of our builds. Put on one zero, their energies agreed within 0.13 meV per atom in nine of ten, but about one magnetic run in fifty ended in another state."}, "notes": ["A learned potential took the relaxation's first steps, and DFT finished it. No distortion of lower symmetry was looked for, except any that an order of spins or orbitals brings, so the crystal may be unstable against one.", "The hull is built from a list of measured and predicted phases of these elements, in the same method. Most of those were relaxed by a learned potential and then loosely by DFT, which in a few left the potential's cell as it was.", "In our tests the cohesive energies of 22 transition metals missed by 0.4 eV per atom on average, and a compound carries its elements' errors in proportion.", "The states at the Fermi level are averaged over about 0.1 eV.", "A label such as Sc1 counts that element's sites, in the structure's order.", "The formation energy is relative to hcp Sc (ferromagnetic in r²SCAN, unlike the real metal; the moments lower that metal by about 40 meV per Sc atom) and ferromagnetic fcc Ni.", "Our list of phases has no other structure of this formula, so none was compared."], "structure": {"cell": {"a": 15.143, "b": 5.945, "c": 6.283, "beta": 95.96}, "sites": [["Sc", "4e", 0, 0.0632, 0.25], ["Sc", "8f", 0.0948, 0.3815, 0.9221], ["Sc", "8f", 0.2193, 0.0612, 0.3103], ["Ni", "8f", 0.1105, 0.2128, 0.5613]], "relaxed_in": "r²SCAN", "before_relaxation": {"source": "a calculated one from the Alexandria database", "space_group": "C2/c", "cell": {"a": 15.05, "b": 5.987, "c": 6.327, "beta": 96.05}, "sites": [["Sc", "4e", 0, 0.0627, 0.25], ["Sc", "8f", 0.0945, 0.3802, 0.9259], ["Sc", "8f", 0.2201, 0.0621, 0.3088], ["Ni", "8f", 0.1106, 0.2131, 0.5618]]}}, "values": {"formation_energy_eV_per_atom": -0.281, "energy_above_hull_meV_per_atom": 10, "cohesive_energy_eV_per_atom": 4.49, "band_gap_eV": 0.0, "states_at_fermi_level_per_eV_per_atom": 1.21, "unenhanced_sommerfeld_coefficient_mJ_per_K2_per_mol_of_atoms": 2.84, "density_g_per_cm3": 4.04, "volume_Å3_per_atom": 20.09, "magnetic_order": "none", "dimensions_of_bonding": 3, "is_polar": false, "nearest_neighbours_Å": {"Sc–Ni": 2.51}, "neighbours": {"Sc1": "4 Ni (2 at 2.60 and 2 at 2.70 Å) and 8 Sc at 3.15 to 3.30 Å", "Sc2": "2 Ni at 2.51 and 2.57 Å (132° apart) and 10 Sc at 3.15 to 3.49 Å [1 more Ni at 3.28 Å]", "Sc3": "3 Ni (1 at 2.56, 1 at 2.70 and 1 at 2.94 Å) and 10 Sc at 3.22 to 3.49 Å", "Ni": "7 Sc at 2.51 to 2.94 Å"}, "lowest_mixture_of_other_formulas": [{"formula": "Sc3Ni", "space_group": "Pnma", "share_of_atoms": 0.571, "formation_energy_eV_per_atom": -0.257, "structure_is_by_analogy": true}, {"formula": "Sc2Ni", "space_group": "Pnma", "share_of_atoms": 0.429, "formation_energy_eV_per_atom": -0.337, "structure_is_by_analogy": true}], "energy_above_that_mixture_meV_per_atom": 10}, "notes_on_the_results": {"notes": ["The relaxed crystal is itself among the listed phases, one from Alexandria.", "No lower state came from starting with parallel or opposed spins."]}, "run_times": {"relaxation_and_ground_state": ["The learned potential PET-OMat, first guess at the structure, which DFT may not use (14 atoms): 8 s on 4 vCPUs (AMD EPYC).", "r²SCAN single point (14 atoms, 36 k-points, spin-polarised): 31 s on 4 vCPUs (AMD EPYC).", "r²SCAN single point, 21 runs (14 atoms): from 10 s (192 k-points, light settings) to 65 s (192 k-points, spin-polarised, light settings) on 16 vCPUs, summing to 9.6 min.", "r²SCAN relaxation (14 atoms, 162 k-points, 6 steps): 22 s on 16 vCPUs (AMD EPYC).", "r²SCAN single point with band energies (14 atoms, 192 k-points, bands at 233 k-points): 32 s on 16 vCPUs (AMD EPYC).", "Together these used 2.9 vCPU-hours."]}}